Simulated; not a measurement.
{"formula": "Sr3Ga2O5Cl2", "space_group": "P2_12_12_1", "property": "band gap", "method": {"name": "HSE06, without phonons or spin–orbit coupling, but for the values that name the coupling", "program": "dft", "known_error": "In our tests on crystals other than halides to which it gave 4 to 6 eV, HSE06 missed 14 measured band gaps by 0.4 eV on average, nearly always too narrow, and 28 edges of absorption by as much, either way."}, "notes": ["The remaining notes are on the crystal's structure and ground state.", "A measured crystal that otherwise matches it is reported with a distortion to a lower symmetry, which the calculated one lacks."], "structure": {"cell": {"a": 9.559, "b": 9.566, "c": 9.585}, "sites": [["Sr", "4a", 0.0007, 0.2253, 0.416], ["Sr", "4a", 0.0827, 0.9583, 0.7445], ["Sr", "4a", 0.2261, 0.5846, 0.4866], ["Ga", "4a", 0.095, 0.8931, 0.4049], ["Ga", "4a", 0.103, 0.0901, 0.1044], ["O", "4a", 0.011, 0.9687, 0.9923], ["O", "4a", 0.0311, 0.4871, 0.9894], ["O", "4a", 0.0316, 0.7218, 0.3417], ["O", "4a", 0.1587, 0.0221, 0.2775], ["O", "4a", 0.2346, 0.8403, 0.5294], ["Cl", "4a", 0.1731, 0.2668, 0.6844], ["Cl", "4a", 0.2139, 0.6577, 0.7979]], "relaxed_in": "r²SCAN", "starting_structure": "a measured one from the Crystallography Open Database"}, "values": {"band_gap_eV": 5.25, "gap_type": "direct", "valence_top_at": "Γ", "conduction_bottom_at": "Γ", "least_direct_gap_eV": 5.25, "band_gap_with_spin_orbit_eV": 5.25}, "ground_state": {"method": "r²SCAN", "program": "dft", "energy_above_hull_meV_per_atom": 0, "band_gap_eV": 4.29, "magnetic_order": "none"}, "notes_on_the_results": {"notes": ["Spin–orbit coupling doesn't change the gap in r²SCAN on this structure, and so is taken not to change HSE06's.", "The remaining notes are on the crystal's structure and ground state.", "The crystal's relaxation began in space group P2_1 with 48 atoms in the primitive cell, and ended within 0.03 Å of the higher symmetry of space group P2_12_12_1."]}, "run_times": {"this_property": ["HSE06 single point with band energies (48 atoms, 8 k-points, bands at 4 k-points): 51 s on 32 vCPUs (AMD EPYC).", "r²SCAN+SOC single point with band energies (48 atoms, 16 k-points, with a search for the band edges over many further k-points): 8.3 min on 16 vCPUs (AMD EPYC).", "Together these used 2.7 vCPU-hours.", "Of these, the runs added for a study of the band edges with spin–orbit coupling (methods run: r²SCAN+SOC) used 2.2 vCPU-hours.", "A calculation may also rest on runs that weren't added for it."]}}